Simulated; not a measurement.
{"formula": "Ba16Re6O37", "space_group": "C2/m", "property": "point defect", "of": {"defect": "O vacancy", "site_is_one_of": [["O", "2b", 0, 0.5, 0], ["O", "4i", 0.071, 0, 0.6413], ["O", "4i", 0.0845, 0, 0.1286], ["O", "4i", 0.0904, 0, 0.8812], ["O", "4i", 0.2622, 0, 0.0956], ["O", "4i", 0.3409, 0, 0.4534], ["O", "4i", 0.3932, 0, 0.6842], ["O", "8j", 0.0159, 0.2285, 0.7646], ["O", "8j", 0.0789, 0.2705, 0.4456], ["O", "8j", 0.1432, 0.2273, 0.7586], ["O", "8j", 0.1601, 0.2324, 0.028], ["O", "8j", 0.1851, 0.2229, 0.1948], ["O", "8j", 0.2026, 0.2745, 0.4099]]}, "method": {"name": "r²SCAN supercell at one k-point, searched from several starting structures in PBEsol, corrected for its size, and set against HSE06's band edges", "program": "VASP 6.6.1, with our DFT code for the band edges and the permittivity, and pydefect 0.10.1 for the correction", "known_error": "Seven anion vacancies' levels were 0.6 eV from measured ones on average; formation energies were 0.5 eV off for Schottky and Frenkel pairs, nearly all in halides, and a like calculation of neutral oxygen vacancies was 0.8 eV off."}, "notes": ["The band edges are HSE06's, by our DFT code, 2.6 eV apart. Aligned by the mean electrostatic potential, HSE06's valence-band top lies 0.66 eV below r²SCAN's, and its conduction-band bottom 0.29 eV above r²SCAN's, whose gap is 1.61 eV with the supercell's settings. These values leave out spin–orbit coupling, which narrows the ground state's gap by 0.03 eV. Unless it is said below, a deep level stays put while those edges move, so its depth changes by that edge's shift.", "Only the nearest neighbours are listed, so longer bonds may be left out.", "The remaining notes are on the crystal's structure and ground state.", "The gap in r²SCAN is typically 20 to 30% too narrow, by our tests."], "caution": "Some of these results are doubtful; see the notes after them.", "values": {"stable_charges": null, "transition_levels": null, "formation_energy_with_fermi_level_at_valence_band_top_eV": null, "formation_energy_with_fermi_level_in_mid_gap_eV": null}, "structure": {"cell": {"a": 20.68, "b": 5.887, "c": 15.692, "beta": 93.76}, "sites": [["Ba", "2a", 0, 0, 0], ["Ba", "2c", 0, 0, 0.5], ["Ba", "4i", 0.0929, 0, 0.2988], ["Ba", "4i", 0.1816, 0, 0.5439], ["Ba", "4i", 0.2321, 0, 0.8984], ["Ba", "4i", 0.2683, 0, 0.298], ["Ba", "4i", 0.3943, 0, 0.103], ["Ba", "4i", 0.4173, 0, 0.8546], ["Ba", "4i", 0.4578, 0, 0.3619], ["Re", "4i", 0.0797, 0, 0.7637], ["Re", "4i", 0.1731, 0, 0.1069], ["Re", "4i", 0.3589, 0, 0.5747], ["O", "2b", 0, 0.5, 0], ["O", "4i", 0.071, 0, 0.6413], ["O", "4i", 0.0845, 0, 0.1286], ["O", "4i", 0.0904, 0, 0.8812], ["O", "4i", 0.2622, 0, 0.0956], ["O", "4i", 0.3409, 0, 0.4534], ["O", "4i", 0.3932, 0, 0.6842], ["O", "8j", 0.0159, 0.2285, 0.7646], ["O", "8j", 0.0789, 0.2705, 0.4456], ["O", "8j", 0.1432, 0.2273, 0.7586], ["O", "8j", 0.1601, 0.2324, 0.028], ["O", "8j", 0.1851, 0.2229, 0.1948], ["O", "8j", 0.2026, 0.2745, 0.4099]], "relaxed_in": "r²SCAN", "starting_structure": "a calculated one from the Materials Project"}, "ground_state": {"method": "r²SCAN", "program": "our DFT code", "energy_above_hull_meV_per_atom": 0, "magnetic_order": "none"}, "notes_on_the_results": {"notes": ["By its imaginary polar vibration the perfect crystal would distort at 0 K, and these numbers are for the undistorted form.", "Charges from +2 to 0 were calculated, in a supercell of 118 atoms whose images lie 10.8 Å apart. There, at one mean-value k-point, away from Γ, VASP relaxed six defect structures with PBEsol, and then, with r²SCAN, the best at each charge that the defect held. A relaxation stops, often at its first step in the second functional, once it is predicted to gain under 4 meV more in the first or 8 meV in the second, and that gain is counted. One that runs out of steps may have up to 50 meV left. The size correction (after Kumagai and Oba) uses a static permittivity taken as 23 to 104 by axis. In our DFT code's perturbation theory with r²SCAN a polar vibration is imaginary, at 64i cm⁻¹, so the crystal has no static permittivity of its own, and that vibration is taken as real and very soft. Of the 13 sites that O has, only three were calculated.", "The defect's levels aren't settled, since at a charge of 0 the whole cell rearranged. Started from the same rearrangement, the perfect supercell falls by 0.91 eV in PBEsol, so at the search's rough settings the crystal itself isn't stable.", "The study goes on without counting those runs of the defect, so none of the numbers below is settled. That leaves no calculated state at a charge of 0, though one there may be stable. It may lie far lower, so any formation energy below may be far too high, and any charge beyond those that were calculated is a guess. Started from the distortion around one of the defect's states, the perfect supercell falls by 1.07 eV in PBEsol, and each state's energy may hold a gain of that kind. As the Fermi level rises through the gap, the defect's charge goes from +2 to +1, then 0. (+2/+1) lies 1.51 eV above the valence-band top and 1.06 eV below the conduction-band bottom: its electron traps itself on a single Re (one with 5 O neighbours). That comes from the closed shell's own orbital, counted from the band edge, which avoids the self-interaction that spreads such a carrier. This level moves with that edge, so HSE06's shift is no part of its depth. (+1/0) isn't settled: at a charge of 0, a state that holds its electron may be missing. It isn't known whether the defect can turn negative.", "At a charge of +2, one O atom nearby moves 1.5 Å, to lie between two empty sites, and then has 1 Re at 1.81 Å, while 2 other O atoms move 0.7 to 0.8 Å. At a charge of +1 the defect has the trapped electron. 63% of its orbital is on one Re, with 28% in all on three O nearby. The Re's 5 bonds to O, of 1.79 to 1.86 Å, lengthen by between 0.00 and 0.08 Å.", "Formation energy, not settled: −1.34 eV with the Fermi level in mid-gap (−3.91 eV at the valence-band top and 0.16 eV or less at the conduction-band bottom), under the conditions of growth that favour the defect most, with a chemical potential, counted from the element at 0 K, of −1.72 eV for O, in equilibrium with solid Ba₁₁Re₄O₂₄ (structure by analogy) and solid Ba₅Re₃O₁₆ from the Materials Project. Under the conditions that favour it least, it costs 0.62 eV more. Where the energy is below zero, the defect would form until it had moved the Fermi level.", "At a charge of +1 the defect can capture a hole from the valence-band top, which frees 1.51 eV. Its luminescence isn't settled, since its levels aren't, so these numbers are only for information. The atoms then move, by 2.8 amu^½ Å in mass-weighted distance, and give 0.76 eV to phonons, so the emission peaks at 0.75 eV. Of that relaxation, 0.26 eV is the correction for the cell's size, mostly for the ions' polarisation beyond it. The motion and its forces are only those within the cell. By the forces that set off that motion, the phonons' mean energy is 76 meV, and so the Huang–Rhys factor is 10.0. That makes the band 0.57 eV wide at half its height in the cold, and 0.60 eV at 300 K. The two states' parabolas cross 0.18 eV up, which is the classical barrier to capture without light. Any error in HSE06's gap passes into these energies.", "At a charge of 0 at least one starting structure didn't settle, or rearranged the whole cell, and is left out. It didn't settle on every site, so a lower one may have been missed."]}, "run_times": {"this_property": ["Our DFT code, r²SCAN single point (59 atoms, 15 k-points): 13 s on 16 vCPUs (AMD EPYC).", "Our DFT code, HSE06 single point with band energies (59 atoms, 9 k-points, bands at 4 k-points): 6.1 min on 32 vCPUs (Intel Xeon).", "Our DFT code, r²SCAN single point with band energies (59 atoms, 24 k-points, bands at 4 k-points): 22 s on 16 vCPUs (AMD EPYC).", "Our DFT code, r²SCAN DFPT Γ-point phonons, permittivity and Born charges with their ground state (59 atoms, 25 k-points, further k-points of its own for the field's response): 12 min on 16 vCPUs (AMD EPYC).", "pydefect, finite-size charge corrections, 10 runs: 2 to 5 s each on 4 vCPUs, summing to 34 s.", "Its runs, timed or not, include those on the perfect crystal, and any on an element, but not those behind its hull of competing phases."]}}